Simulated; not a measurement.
{"formula": "Sr4Bi2O", "space_group": "P2_1/m", "property": "Seebeck coefficient against doping and temperature", "of": {"carriers": "holes"}, "method": {"name": "Boltzmann equation at a constant relaxation time, on r²SCAN's bands with spin–orbit coupling and without rVV10", "program": "The DFT code and BoltzTraP2 26.3.1", "known_error": "In our tests on 18 doped crystals with gaps under 1 eV in r²SCAN, it missed 76 measured coefficients by 24 μV/K in the median, and nine in ten by under 100. Our checks add no k-points between the lines that a note describes, so a value can occasionally be off by several times what they show, above all where many bands cross near an edge, as in a supercell."}, "notes": ["The undoped values hang on the gap, and the coefficient above all on the assumption that electrons and holes have the same relaxation time. At 300 K they hold only for a perfect crystal, since a real one's defects can outnumber so few carriers.", "Each mass is that of one parabolic band with as many holes and the same conductivity or Seebeck coefficient. Those are of the holes alone, and count the undoped crystal's own among them.", "The values without an axis are for grains of all orientations side by side. In so low a symmetry the axes are the conductivity's principal ones, which are found anew at each doping and temperature.", "While one sign of carrier conducts, the coefficient depends on how the relaxation time changes with energy, and not on its length. The second set of values has scattering in proportion to the density of states, which in doped crystals missed measurements by more, nearly always falling short, and sometimes had the wrong sign.", "Doping only moves the Fermi level in the static crystal's bands, which is crude at 10²¹ per cm³. Phonon drag and polarons are left out, and whether the crystal can be so doped or so heated isn't calculated.", "The remaining notes are on the crystal's structure and ground state.", "The ground state's two gaps alone don't show whether spin–orbit coupling has inverted the bands.", "Without spin–orbit coupling, the gap in r²SCAN+rVV10 of a compound of Pb, Bi or Po can be far wider than the real one, as it is in PbTe and Bi₂Te₃.", "With spin–orbit coupling a gap in r²SCAN+rVV10 is usually too narrow, unless the bands are inverted, so it needn't be nearer the real one than the gap without."], "caution": "Some of these results are doubtful; see the notes after them.", "structure": {"cell": {"a": 7, "b": 7.338, "c": 9.875, "beta": 110.8}, "sites": [["Sr", "2e", 0.0744, 0.25, 0.3461], ["Sr", "2e", 0.1292, 0.25, 0.953], ["Sr", "4f", 0.4925, 0.5085, 0.7327], ["Bi", "2e", 0.6936, 0.25, 0.0342], ["Bi", "2e", 0.8046, 0.25, 0.5829], ["O", "2e", 0.2852, 0.25, 0.2097]], "relaxed_in": "r²SCAN+rVV10", "starting_structure": "a calculated one from the Alexandria database"}, "values": {"net_doping_per_cm3": [1e+18, 1e+19, 1e+20, 1e+21], "seebeck_coefficient_microvolt_per_K": {"300 K": [332, 178, 81, 27], "600 K": [-28, 262, 151, 48], "900 K": [-88, 59, 196, 68]}, "seebeck_coefficient_with_scattering_by_density_of_states_microvolt_per_K": {"300 K": [192, 65, 10, -21], "600 K": [-179, -8, 34, -24], "900 K": [-125, -138, 4, -21]}, "seebeck_coefficient_by_axis_microvolt_per_K": {"best conducting": {"300 K": [341, 180, 77, 19], "600 K": [77, 283, 142, 36], "900 K": [-149, 179, 190, 52]}, "second": {"300 K": [294, 145, 95, 37], "600 K": [-142, 211, 171, 69], "900 K": [-150, -25, 204, 96]}, "third": {"300 K": [369, 221, 80, 34], "600 K": [-53, 244, 161, 56], "900 K": [89, -45, 206, 74]}}, "conductivity_over_relaxation_time_1e18_per_ohm_m_s": {"300 K": [0.099, 0.8, 4.7, 21], "600 K": [0.27, 0.56, 4.0, 19], "900 K": [0.94, 0.85, 3.2, 16]}, "conductivity_over_relaxation_time_by_axis_1e18_per_ohm_m_s": {"best conducting": {"300 K": [0.19, 1.6, 9.3, 34], "600 K": [0.32, 1.1, 7.6, 30], "900 K": [1.1, 1.1, 5.7, 26]}, "second": {"300 K": [0.074, 0.51, 2.6, 16], "600 K": [0.25, 0.34, 2.2, 14], "900 K": [0.95, 0.72, 1.9, 12]}, "third": {"300 K": [0.032, 0.3, 2.3, 15], "600 K": [0.22, 0.29, 2.1, 13], "900 K": [0.73, 0.72, 1.9, 11]}}, "undoped_seebeck_coefficient_microvolt_per_K": {"300 K": -167, "600 K": -119, "900 K": -101}, "undoped_seebeck_coefficient_with_scattering_by_density_of_states_microvolt_per_K": {"300 K": -303, "600 K": -170, "900 K": -122}, "undoped_seebeck_coefficient_by_axis_microvolt_per_K": {"best conducting": {"300 K": null, "600 K": -135, "900 K": -167}, "second": {"300 K": -249, "600 K": -193, "900 K": -156}, "third": {"300 K": null, "600 K": 8, "900 K": 83}}, "undoped_conductivity_over_relaxation_time_1e18_per_ohm_m_s": {"300 K": 0.019, "600 K": 0.3, "900 K": 0.97}, "undoped_conductivity_over_relaxation_time_by_axis_1e18_per_ohm_m_s": {"best conducting": {"300 K": 0.023, "600 K": 0.36, "900 K": 1.2}, "second": {"300 K": 0.021, "600 K": 0.32, "900 K": 0.99}, "third": {"300 K": 0.014, "600 K": 0.24, "900 K": 0.72}}, "undoped_carriers_of_each_sign_per_cm3": {"300 K": 4.8e+16, "600 K": 1.2e+18, "900 K": 6e+18}, "fermi_level_below_the_valence_band_top_eV": {"300 K": [-0.03, 0.04, 0.15, 0.37], "600 K": [-0.12, -0.03, 0.12, 0.35], "900 K": [-0.17, -0.12, 0.06, 0.32]}, "conductivity_mass_in_electron_masses": {"300 K": [0.29, 0.35, 0.6, 1.3], "600 K": [0.51, 0.54, 0.71, 1.5], "900 K": [0.77, 0.78, 0.91, 1.7]}, "seebeck_mass_in_electron_masses": {"300 K": [0.3, 0.37, 0.61, 0.9], "600 K": [0.5, 0.53, 0.67, 0.81], "900 K": [0.66, 0.66, 0.73, 0.77]}, "highest_power_factor_over_relaxation_time_1e10_W_per_m_K2_s": {"300 K": 3.1, "600 K": 9.3, "900 K": 14}, "doping_at_that_power_factor_per_cm3": {"300 K": 7e+19, "600 K": 2e+20, "900 K": 2e+20}, "seebeck_coefficient_at_that_power_factor_microvolt_per_K": {"300 K": 93, "600 K": 128, "900 K": 150}, "with_a_coefficient_of_at_least_100_microvolt_per_K": {"highest_power_factor_over_relaxation_time_1e10_W_per_m_K2_s": {"300 K": 3.1}, "doping_at_that_power_factor_per_cm3": {"300 K": 6e+19}, "seebeck_coefficient_at_that_power_factor_microvolt_per_K": {"300 K": 100}}, "gap_of_these_bands_eV": 0.17}, "ground_state": {"method": "r²SCAN+rVV10", "program": "dft", "energy_above_hull_meV_per_atom": 85, "magnetic_order": "none"}, "notes_on_the_results": {"notes": ["The undoped crystal's own electrons and holes change the coefficient by 10 μV/K or more up to 10¹⁹ per cm³ at 600 K and up to 10²⁰ at 900 K, and the second set's often at heavier doping and lower temperature too. Those values, of which some even have their sign reversed, hang on the gap, and on giving electrons and holes the same relaxation time. r²SCAN usually makes a gap too narrow. HSE06 gives these bands a gap of 0.14 eV.", "The bands have a gap of 0.17 eV, against a gap of 0.54 eV without spin–orbit coupling.", "Within 0.3 eV of their top, the valence bands have maxima at Γ (one valley) and at Γ (one valley, 0.29 eV lower).", "The sums count the calculated bands' states within 1.2 eV of the band edges, with BoltzTraP2's limit on the Fermi function's argument (fd._FD_XMAX) set to 60. For the second set, our script finds the mean squared velocity at each energy in bins of 0.005 meV, on up to eight randomly shifted k-meshes.", "BoltzTraP2 interpolated the bands from 505 k-points that symmetry leaves distinct, and misses further points near the edges by about 1 meV. The crystal's lattice planes lie up to 9.2 Å apart, so each k-point near a band edge was put on a line of 12 across the zone, at right angles to those planes. As a check, the sums were repeated with lines of half as many, and with a Fourier series that is smoother from one line to the next, and on a coarser mesh of the interpolated bands, each time with other random shifts. That changes the given tables of Seebeck coefficients and conductivities by 5% or less, with a coefficient's size taken as at least 86 μV/K and at most 500. Any that it changes by over 5%, or doesn't give, is null, as is an axis's coefficient wherever its conductivity is. So is any mass or power factor that rests on one, or itself changes by over 10%, or whose best doping isn't settled.", "The highest power factor is sought among the dopings of 10¹⁷ to 10²¹ per cm³ that give the coefficient the carriers' own sign, and leave the Fermi level within 0.5 eV of the gap. At 300 K its coefficient is under 100 μV/K in size, so the carriers' own conduction of heat would leave a poor thermoelectric.", "The remaining notes are on the crystal's structure and ground state.", "The crystal lies 85 meV per atom above another structure of this formula, one from the Materials Project in space group I4mm."]}, "run_times": {"this_property": ["r²SCAN single point (14 atoms, 24 k-points): 15 s on 4 vCPUs (AMD EPYC).", "r²SCAN single point (14 atoms, 90 k-points): 16 s on 16 vCPUs (AMD EPYC).", "r²SCAN single point with band energies (14 atoms, 60 k-points, bands at 101 k-points): 22 s on 16 vCPUs (AMD EPYC).", "r²SCAN single point with band energies (14 atoms, 60 k-points, bands at 5 k-points): 24 s on 4 vCPUs (AMD EPYC).", "r²SCAN+SOC single point with band energies, 4 runs (14 atoms, 54 k-points): from 19 s (bands at 26 k-points) to 66 s (bands at 48 k-points) on 16 vCPUs, summing to 2.9 min.", "r²SCAN+SOC single point with band energies, 2 runs (14 atoms, 54 k-points): 2.0 min (bands at 190 k-points) and 2.4 min (bands at 189 k-points) on 16 vCPUs (Intel Xeon).", "BoltzTraP2, band interpolation and Boltzmann transport, 4 runs (14 atoms, 7 bands): from 13 s to 28 s (both of those: 505 irreducible k-points) on 4 vCPUs (AMD EPYC), summing to 87 s.", "BoltzTraP2, band interpolation and search for valleys (14 atoms, 7 bands, 132 irreducible k-points): 6 s on 4 vCPUs (AMD EPYC).", "Together these used 2.3 vCPU-hours."]}}